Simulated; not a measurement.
{"formula": "AgRuO3", "space_group": "R-3", "property": "surface energy and band edges", "of": {"face": "(1 0 -1 4)", "termination": "Ag, with RuO at 0.29 Å beneath it as cut"}, "method": {"name": "r²SCAN on a slab, with HSE06 for the band edges that are marked so", "program": "dft", "known_error": "Magnets with a gap are untested, and on ten faces of other crystals ionisation energies were on average 0.8 eV too low in r²SCAN and 0.4 eV off in HSE06, and up to 1.7 and 1.1 too low."}, "notes": ["The slab was started in the crystal's magnetic order, and no other was tried at the face.", "The moments are sizes, for each element's outermost atoms, however deep those lie. Each is within a sphere whose radius is about 0.4 of its atom's shortest bond, so a change in that bond at the face changes the value by that alone.", "The cut breaks 9.5 Ag–O (2.30 Å) and 9.5 Ru–O (1.94 Å) bonds per nm², for the two new faces together.", "The slab's atoms weren't shaken in DFT, so any distortion that orders the orbitals at the face may have been missed. In our tests with a U on six faces whose ions have a choice of orbitals, shaking lowered two surface energies, by 12 and 23%.", "The slab is bare and stoichiometric. A learned potential (PET-OMat) chose its cut and starting positions, from which r²SCAN relaxed it, with its middle held. A reconstruction may have been missed.", "The remaining notes are on the crystal's structure and ground state.", "r²SCAN can choose the wrong magnetic order, or give one to a crystal that really has none."], "caution": "Some of these results are doubtful; see the notes after them.", "values": {"surface_energy_J_per_m2": 0.82, "ionisation_energy_eV": 5.9, "electron_affinity_eV": 5.33, "ionisation_energy_hse06_eV": 6.95, "electron_affinity_hse06_eV": 5.34, "gap_at_face_eV": 0.57, "tensile_surface_stress_averaged_over_directions_N_per_m": 0.2, "outer_atoms_move_out_from_slab_middle_A": {"Ag": -0.55}, "moment_within_spheres_of_topmost_atoms_μB": {"Ru": 0.29}, "their_moment_within_spheres_in_the_crystal_μB": {"Ru": 1.34}}, "structure": {"cell": {"a": 5.244, "c": 15.988}, "sites": [["Ag", "6c", 0, 0, 0.1382], ["Ru", "6c", 0, 0, 0.3377], ["O", "18f", 0.0065, 0.3843, 0.9334]], "relaxed_in": "r²SCAN", "starting_structure": "a calculated one from the Open Quantum Materials Database", "slab": {"atoms": 60, "thickness_A": 18.0, "surface_cell": {"a": 5.24, "b": 8.07, "gamma": 90.0}}}, "ground_state": {"method": "r²SCAN", "program": "dft", "energy_above_hull_meV_per_atom": 0, "magnetic_order": "antiferromagnetic"}, "notes_on_the_results": {"notes": ["Relaxing moves Ag atoms by up to 1.9 Å, so the values are of a face that has rearranged, and may no longer end as it was cut.", "Another cut of this face gives 0.76 J/m².", "The remaining notes are on the crystal's structure and ground state.", "Without a U, the gap in r²SCAN of a compound with moments on an open d shell can be several times too narrow.", "The ground state leaves out spin–orbit coupling, which is strong on Ru, and can change or remove the moments, and with them the order and any gap."]}, "run_times": {"this_property": ["The learned potential PET-OMat, first guess at the structure, which DFT may not use (10 atoms): 7 s on 4 vCPUs (AMD EPYC).", "The learned potential PET-OMat, screening and relaxations of candidate slabs, 3 runs (at most 96 atoms): from 84 s (1 face) to 5.5 min (13 faces) on 16 vCPUs (Intel Xeon), summing to 9.0 min.", "r²SCAN relaxation in a fixed cell, 10 runs (spin-polarised, cell with vacuum): from 16 s (20 atoms, 25 k-points, 6 steps) to 2.9 min (60 atoms, 15 k-points, 9 steps) on 16 vCPUs (AMD EPYC), summing to 17 min.", "r²SCAN single point, 14 runs (spin-polarised, cell with vacuum): from 12 s (20 atoms, 36 k-points) to 2.7 min (60 atoms, 24 k-points) on 16 vCPUs (AMD EPYC), summing to 15 min.", "r²SCAN single point, 4 runs (spin-polarised): from 19 s (20 atoms, 16 k-points, cell with vacuum) to 69 s (10 atoms, 288 k-points) on 4 vCPUs (AMD EPYC), summing to 3.3 min.", "r²SCAN single point with band energies, 5 runs (spin-polarised, cell with vacuum): from 22 s (30 atoms, 36 k-points, bands at 14 k-points) to 3.9 min (60 atoms, 24 k-points, bands at 29 k-points) on 16 vCPUs (AMD EPYC), summing to 13 min.", "r²SCAN single point with band energies, 2 runs (10 atoms, bands at 1 k-point, spin-polarised): 12 s (4×4×4 k-mesh) and 17 s (196 k-points) on 4 vCPUs (AMD EPYC).", "HSE06 single point with band energies (10 atoms, 4×4×4 k-mesh, bands at 4 k-points, spin-polarised): 45 s on 16 vCPUs (AMD EPYC).", "HSE06 single point, 5 runs (spin-polarised, cell with vacuum): from 71 s (20 atoms, 16 k-points) to 4.7 min (40 atoms, 8 k-points) on 16 vCPUs (AMD EPYC), summing to 16 min.", "Together these used 19 vCPU-hours.", "These runs were for 5 cuts of its faces together."]}}